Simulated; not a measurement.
{"formula": "NaGa3Te5", "space_group": "R32", "property": "effective masses", "method": {"name": "r²SCAN+rVV10 without spin–orbit coupling or phonons, as the bare bands' conductivity masses, averaged over each edge's carriers at 300 K", "program": "The DFT code and BoltzTraP2 26.3.1", "known_error": "In our tests against HSE06 with spin–orbit coupling, r²SCAN's mean masses were 8% off for the electrons of 12 semiconductors and 13% off for the holes of nine, which were mostly too light."}, "notes": ["A carrier's mass is the harmonic mean over directions.", "The distance to the next band is the least at one k-point, among the states within 0.1 eV of the edge.", "Spin–orbit coupling on its heavy atoms can change the masses markedly.", "Coordinates of k are in the reciprocal axes of the conventional cell.", "The remaining notes are on the crystal's structure and ground state.", "The gap in r²SCAN+rVV10 is typically 20 to 30% too narrow, by our tests.", "With spin–orbit coupling a gap in r²SCAN+rVV10 is usually too narrow, so it needn't be nearer the real one than the gap without."], "caution": "The crystal's structure or ground state is in some doubt; see the notes after the results.", "values": {"electron_mass_mₑ": 1.1, "electron_masses_by_direction_mₑ": {"in the ab plane": 0.89, "along c": 1.7}, "electron_density_of_states_mass_mₑ": 3.0, "effective_density_of_conduction_states_at_300_K_per_cm3": 1.3e+20, "conduction_bottom_at": "near k = (0, 0.56, 0.28)", "distance_to_the_next_conduction_band_eV": 0.01, "hole_mass_mₑ": 1.3, "hole_masses_by_direction_mₑ": {"in the ab plane": 3.2, "along c": 0.56}, "hole_density_of_states_mass_mₑ": 2.2, "effective_density_of_valence_states_at_300_K_per_cm3": 8e+19, "valence_top_at": "Γ", "distance_to_the_next_valence_band_eV": 0.04}, "structure": {"cell": {"a": 14.636, "c": 17.793}, "sites": [["Na", "3a", 0, 0, 0], ["Na", "9e", 0.2552, 0, 0.5], ["Ga", "18f", 0.0042, 0.59, 0.7477], ["Ga", "18f", 0.0759, 0.8863, 0.2624], ["Te", "6c", 0, 0, 0.3276], ["Te", "9d", 0.4214, 0, 0], ["Te", "9e", 0.8283, 0, 0.5], ["Te", "18f", 0.0344, 0.5682, 0.3964], ["Te", "18f", 0.0619, 0.1907, 0.1214]], "relaxed_in": "r²SCAN+rVV10", "starting_structure": "a measured one from the Crystallography Open Database"}, "ground_state": {"method": "r²SCAN+rVV10", "program": "dft", "energy_above_hull_meV_per_atom": 0, "magnetic_order": "none"}, "notes_on_the_results": {"notes": ["The remaining notes are on the crystal's structure and ground state.", "The ground state's band edges weren't searched for again with spin–orbit coupling, so its gap with that may be too wide."]}, "run_times": {"this_property": ["r²SCAN+rVV10 single point with band energies, 6 runs (36 atoms, 3×3×3 k-mesh): from 31 s (bands at 12 k-points) to 8.0 min (bands at 320 k-points) on 16 vCPUs (AMD EPYC), summing to 26 min.", "BoltzTraP2, band interpolation and Boltzmann transport (36 atoms, 8 bands, 560 irreducible k-points): 5 s on 4 vCPUs (AMD EPYC).", "Together these used 7.0 vCPU-hours."]}}